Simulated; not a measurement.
{"formula": "Ra2PuS6", "space_group": "P4_2/nmc", "property": "band gap", "method": {"name": "HSE06, without phonons or spin–orbit coupling", "program": "dft", "known_error": "We have no test on such magnets, and in our tests on four magnetic dioxides of actinides HSE06 missed the measured gap by 0.3 eV on average."}, "notes": ["HSE06 with spin–orbit coupling isn't set up here for magnets.", "Spin–orbit coupling, which is left out, splits a partly filled f shell, and may change this gap markedly.", "The remaining notes are on the crystal's structure and ground state.", "Nearly all the compounds of Ra from which the hull is built are copies of like elements' compounds, so a missing competing phase is likelier than usual.", "A partly filled 5f shell has several states in r²SCAN, and a calculation can end in one that is up to 0.1 eV per atom above the lowest, with another gap and another ranking of the magnetic orders.", "r²SCAN puts the filled 5f levels of plutonium too high and the empty ones too low, so the real gap may be much wider than r²SCAN's.", "r²SCAN+rVV10 can choose the wrong magnetic order, or give one to a crystal that really has none."], "caution": "The crystal's structure or ground state is in some doubt; see the notes after the results.", "values": {"band_gap_eV": 1.55, "gap_type": "direct", "valence_top_at": "X", "conduction_bottom_at": "X", "least_direct_gap_eV": 1.55, "band_gap_with_spin_orbit_eV": null}, "structure": {"origin_choice": 2, "cell": {"a": 5.511, "c": 15.95}, "sites": [["Ra", "4c", 0.75, 0.25, 0.1171], ["Pu", "2a", 0.75, 0.25, 0.75], ["S", "4d", 0.25, 0.25, 0.2302], ["S", "8g", 0.25, 0.5627, 0.4143]], "relaxed_in": "r²SCAN+rVV10", "starting_structure": "a guess, made by putting other elements into another crystal's structure, with its cell estimated from like compounds, by learned potentials and a fit to DFT's volumes"}, "ground_state": {"method": "r²SCAN+rVV10", "program": "dft", "energy_above_hull_meV_per_atom": 0, "band_gap_eV": 0.72, "band_gap_with_spin_orbit_eV": 0.73, "magnetic_order": "antiferromagnetic", "kind_of_order_is_decided_in_this_method": false}, "notes_on_the_results": {"notes": ["The conduction bands are as low at Γ, to within 0.01 eV.", "The remaining notes are on the crystal's structure and ground state.", "The ground state's moments on plutonium are the spins alone, without the orbital moments that spin–orbit coupling brings. The real moments on plutonium, and their order, may be quite different, or they may vanish.", "The magnetic order is undecided, since the lowest states are too close to rank with confidence.", "A distortion to a lower symmetry strains the crystal by up to 0.7% and shifts atoms by up to 0.03 Å, which is averaged out in the structure that is given.", "A run with spin–orbit coupling can settle in several states, so it was started both afresh and from the saved density of a run without the coupling. The start from the density gives the values with the coupling, since it ended 66 meV per Pu atom below the fresh start, which had a gap of 0.61 eV. These starts can't rule out a still lower state. Each run that read the density was on the DFT code, and its time includes a repeat of the run that saved it."]}, "run_times": {"this_property": ["HSE06 single point with band energies, 2 runs (18 atoms, 16 k-points, bands at 4 k-points, spin-polarised): 14 to 15 min each on 32 vCPUs (Intel Xeon).", "PBEsol+U single point, 2 runs (18 atoms, 9 k-points, spin-polarised): 62 s to 1.7 min each on 4 vCPUs (Intel Xeon).", "PBEsol+U search for the lowest filling of the orbitals (18 atoms, 9 k-points, spin-polarised, light settings): 19 min on 4 vCPUs (Intel Xeon).", "Together these used 17 vCPU-hours."]}}